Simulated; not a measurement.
{"formula": "BaYCoMnO5", "space_group": "Cm", "property": "magnetic moments under pressure", "method": {"name": "r²SCAN+U (U = 2.3 eV on Co and 1.7 eV on Mn), from cells of slightly less and more volume with the shape and atoms relaxed, at 0 K", "program": "dft", "known_error": "In our tests of r²SCAN on three strongly magnetic metals, the net moment's fall with pressure was within 12% of the measured one in two of them, but three times too small in YFe₂, and in 29 crystals whose d ln m/d ln V was 1 or more, another meta-GGA found no magnetic order in half, and typically differed by a factor of two in the rest."}, "notes": ["The remaining notes are on the crystal's structure and ground state.", "r²SCAN+U can choose the wrong magnetic order, or give one to a crystal that really has none.", "With a U, an order of the d orbitals can distort a crystal far more than it really does."], "caution": "The crystal's structure or ground state is in some doubt; see the notes after the results.", "structure": {"cell": {"a": 5.522, "b": 5.503, "c": 7.591, "beta": 90.04}, "sites": [["Ba", "2a", 0, 0, 0], ["Y", "2a", 0.004, 0, 0.5176], ["Co", "2a", 0.5017, 0, 0.7463], ["Mn", "2a", 0.5031, 0, 0.2763], ["O", "2a", 0.5051, 0, 0.0122], ["O", "4b", 0.2533, 0.25, 0.3235], ["O", "4b", 0.2548, 0.2496, 0.6945]], "relaxed_in": "r²SCAN+U (U = 2.3 eV on Co and 1.7 eV on Mn)", "starting_structure": "a calculated one from the Materials Project"}, "values": {"log_moment_slope_with_log_volume": 0.26, "hydrostatic_bulk_modulus_GPa": 134}, "ground_state": {"method": "r²SCAN+U", "program": "dft", "energy_above_hull_meV_per_atom": 39, "magnetic_order": "ferrimagnetic", "kind_of_order_is_decided_in_this_method": false}, "notes_on_the_results": {"notes": ["With 2% less and more volume (steps of 0.02 in ln V), and the shape and atoms relaxed, in the same magnetic order, the pressure changes by +2.80 and −2.58 GPa, which is a bulk modulus of 134 GPa. Each 1% of volume changes a by 0.22%, b by 0.23% and c by 0.56%, and the angles too.", "The integral of the spin density's size, which is 0.79 μB per atom, changes by −0.53% when squeezed and by +0.53% when stretched, so d ln m/d ln V is 0.26. The net moment changes by +0.003 and −0.003 μB per formula unit.", "The remaining notes are on the crystal's structure and ground state.", "The crystal's structure is within 0.1 Å of space group P4mm.", "The crystal's relaxation began in space group Pm with 18 atoms in the primitive cell, and ended within 0.03 Å of the higher symmetry of space group Cm.", "Another structure of this formula, one from the Materials Project in space group P4/nmm, lies 30 meV per atom below the crystal.", "The crystal comes out as a metal with its U, which suits insulators: a U favours moments, and an order of charges or orbitals that would open a gap can be missed."]}, "run_times": {"this_property": ["r²SCAN+U relaxation in a fixed cell, 9 runs (18 atoms, 420 k-points, spin-polarised): from 4.2 min (2 steps) to 9.9 min (5 steps) on 16 vCPUs (AMD EPYC), summing to 60 min."]}}